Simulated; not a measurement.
{"formula": "Al8SiO14", "space_group": "Pmc2_1", "property": "refractive index and optical absorption", "method": {"name": "r²SCAN by independent particles, moved to HSE06's gap, without excitons, local fields, phonons or spin–orbit coupling", "program": "dft", "known_error": "In our tests on 54 crystals with direct gaps over 1.2 eV, it missed the refractive index measured below the gap by 3% on average, while Abbe numbers were about a quarter too high, and absorption near the edge was often only half the measured."}, "notes": ["The remaining notes are on the crystal's structure and ground state.", "The gap in r²SCAN is typically 20 to 30% too narrow, by our tests."], "structure": {"cell": {"a": 2.938, "b": 7.688, "c": 22.99}, "sites": [["Al", "2a", 0, -0.003, 0], ["Al", "2a", 0, 0.0632, 0.1306], ["Al", "2a", 0, 0.1047, 0.7964], ["Al", "2a", 0, 0.4414, 0.6987], ["Al", "2a", 0, 0.4845, 0.825], ["Al", "2b", 0.5, 0.2684, 0.5858], ["Al", "2b", 0.5, 0.2302, 0.2442], ["Al", "2b", 0.5, 0.2459, 0.9108], ["Si", "2a", 0, 0.3737, 0.0292], ["O", "2a", 0, 0.1611, 0.8708], ["O", "2a", 0, 0.1587, 0.1964], ["O", "2a", 0, 0.2028, 0.5352], ["O", "2a", 0, 0.1802, 0.0597], ["O", "2a", 0, 0.3202, 0.7657], ["O", "2a", 0, 0.3447, 0.6295], ["O", "2a", 0, 0.3165, 0.2896], ["O", "2a", 0, 0.3426, 0.9605], ["O", "2b", 0.5, 0.0059, 0.2797], ["O", "2b", 0.5, 0.0523, 0.6199], ["O", "2b", 0.5, 0.0488, 0.964], ["O", "2b", 0.5, 0.4492, 0.8653], ["O", "2b", 0.5, 0.4409, 0.2008], ["O", "2b", 0.5, 0.4699, 0.0471]], "relaxed_in": "r²SCAN", "starting_structure": "a calculated one from the Materials Project"}, "values": {"refractive_index_at_long_wavelengths": 1.6, "electronic_permittivity": 2.55, "refractive_index_at_589_nm": 1.61, "birefringence_at_long_wavelengths": 0.006, "birefringence_at_589_nm": 0.005, "abbe_number": 73, "onset_of_direct_absorption_at_1_per_μm_eV": 6.45, "onset_above_band_gap_eV": 1.33, "onset_of_direct_absorption_at_10_per_μm_eV": 7.66, "direct_absorption_at_589_nm_per_μm": 0, "efficiency_of_an_ideal_solar_cell_0.5_μm_thick_by_direct_absorption_percent": 0.0}, "ground_state": {"method": "r²SCAN", "program": "dft", "energy_above_hull_meV_per_atom": 104, "magnetic_order": "none"}, "notes_on_the_results": {"notes": ["Every transition is moved up by 1.08 eV, which makes the least direct gap 5.12 eV, as in HSE06. That is also its band gap.", "The transition across r²SCAN's least direct gap, at Γ, is weak: its Kane energy 2|p|²/m is 0.03 eV, as a mean over polarisations (0.00 along a, 0.01 along b and 0.08 along c). That is summed over the 2 transitions within about 0.03 eV of the lowest. The first transition at that point whose mean Kane energy is 1 eV or more lies 1.46 eV higher.", "Direct absorption that is under 1 per μm, but can still matter in a thick piece, begins at the least direct gap of 5.12 eV.", "Some polarisation reaches 1 per μm at 5.84 eV, and each has done so by 6.43 eV. But they don't all reach it at once until 6.58 eV. By axis, it is first reached at 6.43 eV along a, 5.84 eV along b and 6.14 eV along c.", "The onsets share the error of HSE06's gap. In our tests on crystals other than halides to which it gave 4 to 6 eV, HSE06 missed 14 measured band gaps by 0.4 eV on average, nearly always too narrow, and 28 edges of absorption by as much, either way."]}, "run_times": {"this_property": ["HSE06 single point with band energies (46 atoms, 21 k-points, bands at 3 k-points): 33 s on 16 vCPUs (AMD EPYC).", "r²SCAN single point with independent-particle optics (46 atoms, 30 k-points, 120 empty bands): 14 min on 4 vCPUs (AMD EPYC 9R45).", "r²SCAN single point with independent-particle optics (46 atoms, 30 k-points, 1 k-point for the optics, 73 empty bands): 17 s on 16 vCPUs (AMD EPYC).", "Together these used 67 vCPU-minutes."]}}